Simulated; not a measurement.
{"formula": "RbAu2PS4", "space_group": "I222", "property": "band gap", "method": {"name": "HSE06, without phonons or spin–orbit coupling, but for the values that name the coupling", "program": "dft", "known_error": "In our tests on 150 semiconductors to which it gave 1 to 4 eV, HSE06 missed the measured gap by 0.3 eV on average, and was up to about 1 eV too narrow in ionic ones."}, "notes": ["HSE06's band edges were sought on its k-mesh, at points where the ground state's bands lie at or near their edges, and where its own levels pointed to a narrower gap. So a place that symmetry doesn't fix is usually taken from those bands, and is only rough.", "The change that spin–orbit coupling makes to the gap is from HSE06 made self-consistent with it.", "In our tests on 16 gaps under 4 eV, HSE06 with the coupling was 0.2 eV narrower than measured on average, and it can be 1 eV narrower in an ionic crystal.", "Coordinates of k are in the reciprocal axes of the conventional cell."], "structure": {"cell": {"a": 6.099, "b": 7.841, "c": 8.41}, "sites": [["Rb", "2a", 0, 0, 0], ["Au", "4j", 0, 0.5, 0.174], ["P", "2c", 0, 0, 0.5], ["S", "8k", 0.1832, 0.1613, 0.3565]], "relaxed_in": "r²SCAN+rVV10", "starting_structure": "a calculated one from the Alexandria database"}, "values": {"band_gap_eV": 2.35, "gap_type": "indirect", "valence_top_at": "zone-boundary point k = (0, 0, 1)", "conduction_bottom_at": "near k = (0.22, 0, 1)", "least_direct_gap_eV": 2.46, "least_direct_gap_at": "near k = (0.17, 0, 1)", "band_gap_with_spin_orbit_eV": 2.24, "least_direct_gap_with_spin_orbit_eV": 2.32}, "ground_state": {"method": "r²SCAN+rVV10", "program": "dft", "energy_above_hull_meV_per_atom": 44, "band_gap_eV": 1.72, "band_gap_with_spin_orbit_eV": 1.62, "magnetic_order": "none"}, "notes_on_the_results": {"notes": ["At their nearest, the two edges' k-points lie 0.23 Å⁻¹ apart."]}, "run_times": {"this_property": ["HSE06 single point with band energies, 2 runs (8 atoms): 13 s (3×3×3 k-mesh, bands at 3 k-points) and 23 s (45 k-points, bands at 5 k-points) on 16 vCPUs (Intel Xeon).", "HSE06+SOC single point with band energies (8 atoms, 3×3×3 k-mesh, bands at 3 k-points): 1.8 min on 16 vCPUs (Intel Xeon).", "Together these used 39 vCPU-minutes."]}}